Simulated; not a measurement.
{"subject": "Diffusion of Y along the coincidence interface of Ir(111) with O-terminated α-quartz SiO2(0001)", "series": ["Solutes and the host's own atoms diffusing along the coincidence interface of Ir(111) with O-terminated α-quartz SiO2(0001), in which the moving element changes", "Diffusion of Y along interfaces of Ir (fcc), in which the liner or cap changes"], "method": "Plane-wave PAW r²SCAN, at a cutoff of 570 eV, with no spin–orbit coupling, zero-point energy, tunnelling or entropy. The periodic cell has 146 sites and one defect, 9.8 Å from its images. Its size is fixed, as are the atoms at its second interface, 12.7 Å away through the Ir and 11.2 Å on the other side. The perfect crystal's cell has 108 sites, and meshes that are about as dense. A learned potential proposed the defect's forms and the hops between them, some of several atoms at once, from 4.5 Å into the Ir, where heights are negative, to 1.0 Å beyond the interface. The guest wasn't tried on the sites of the SiO2 or inside that, where it may lie lower. An optimiser of ours then relaxed on r²SCAN's forces the forms that might be lowest, and the forms and saddles of the lowest routes, aiming at 0.03 eV/Å, on 6 k-points and with a Gaussian smearing of 0.25 eV. Those runs had no spin. It passed by those of the host's hops that the potential, corrected by the case's DFT results, put about 0.3 eV or more under their route's top. For some lesser hop it found only a path that stays under the route's top, and no saddle. Hops in which atoms pass from site to site in a ring round the cell were left out. Each relaxed hop was traced from end to end, in steps that move no atom by more than about 1 Å, so a short one may have no points but its ends and its top. No frequencies were calculated. Each energy is a single point on 31 k-points, with a search for lower electronic states, extrapolated from a smearing of 0.15 eV. There the program solves a few k-points and interpolates to the rest, and the search's trials take a coarser mesh. The other methods are such single points on r²SCAN's deciding structures, on 31 k-points, scaled to their own volume of Ir: PBEsol (510 eV, lengths × 0.9959) and RPBE (510 eV, lengths × 1.011). Lengths, charges and moments are r²SCAN's. A route is a chain of hops that carries Y on without end, at least partly along the named direction, and its migration barrier is its highest point over that defect's lowest form. A guest and its vacancy or extra atom travel together, within about half the cell's width, so routes on which they part are left out. Each activation energy counts from the lowest state in its own cell, so where the interface binds the mover it can have a higher one than the crystal and still carry more. An activation energy adds the cost of forming that defect from the lowest state of Y in the same cell, with the host's atoms taken from or given to the perfect crystal.", "known_errors": "In random cases without a gap, a second search, twice as hard and on another potential, changed the easiest direction's value by 0.03 eV on average (2% of the mean value), and by over 0.1 eV in 4 of 32, and the other direction's by 0.02 eV on average (1% of the mean value), and by over 0.1 eV in 3 of 32. In tests, mostly of metals' grain boundaries, a new search in a cell of about twice the area changed the easiest direction's value by 0.15 eV on average (8% of the mean value), and by over 0.1 eV in 7 of 12, and the other direction's by 0.13 eV on average (6% of the mean value), and by over 0.1 eV in 3 of 11. One ordered boundary or interface at 0 K isn't a real one, which is more disordered and has many routes.", "lab_check": "This sort missed its lab check, of activation energies along wires' interfaces. Differences between liners or caps were off by 0.39 eV, or 128% of their measured size. Real liners and caps are often amorphous, and ours are crystals.", "clean_interface": {"method": "r²SCAN", "surface_cells_of_wire_and_partner": [13, 4], "angle_between_their_shortest_lattice_vectors_deg": 13.9, "wire_strain_percent": 0, "partner_principal_strains_percent": [-0.4, -0.4], "wire_thickness_A": 12.7, "partner_thickness_A": 11.1, "wire_atoms_in_a_full_layer": 13, "wire_atoms_added_at_the_interface": 0, "wires_outer_layers": [{"atoms": 13, "spacing_from_the_partners_first_layer_A": 1.86}], "pairs_across_the_interface": {"Ir-O": {"shortest_A": 1.94, "within_2.48_A": {"pairs_per_nm2": 14.4, "mean_A": 2.1}}, "Ir-Si": {"shortest_A": 3.01, "within_3.02_A": {"pairs_per_nm2": 1.2, "mean_A": 3.01}}}, "work_of_parting_one_layer_within_the_wire_J_m2": 5.17, "partner": "Every layer of it has distorted, by 0.25 to 0.74 Å.", "found_by": "learned potentials' searches over translations and the number of the wire's atoms, with the lowest forms relaxed in r²SCAN. The orientation and termination were chosen, and the interface was kept sharp."}, "doubts": ["Some of these results are doubtful; see the notes after them."], "in_the_perfect_crystal": [{"defect": "Y on a site", "searched": {"PET-MAD": {"starts": 5, "forms": 1}, "r²SCAN": {"forms": 1}}, "forms": [{"form": "A", "Y": {"neighbours_A": {"Ir": [2.78, 2.78, 2.78, 2.78, 2.78, 2.78, 2.78, 2.78, 2.78, 2.78, 2.78, 2.78]}, "next_atom_beyond_those_A": 3.82, "Voronoi_volume_A3": 15.2, "from_the_nearest_Ir_site_A": 0.0, "Bader_charge_e": 1.62}, "over_the_lowest_form_eV": {"r²SCAN": 0.0}}], "lowest_form_over_the_lowest_state_of_Y_here_eV": {"r²SCAN": 0.0, "PBEsol": 0.0, "RPBE": 0.0}}, {"defect": "Y in place of Ir, with one Ir vacancy", "searched": {"PET-MAD": {"starts": 20, "forms": 5, "paths": 14}, "r²SCAN": {"forms": 2, "paths": 2}}, "forms": [{"form": "A", "Y": {"neighbours_A": {"Ir": [2.71, 2.71, 2.71, 2.71, 2.79, 2.79, 2.9, 2.9, 2.9, 2.9, 3.0]}, "next_atom_beyond_those_A": 3.58, "Voronoi_volume_A3": 17.3, "from_the_nearest_Ir_site_A": 0.29, "Bader_charge_e": 1.67}, "emptiest_Ir_site_before_it_was_emptied": {"neighbours_A": {"Ir": [2.72, 2.72, 2.72, 2.72, 2.72, 2.72, 2.72, 2.72, 2.72, 2.72, 2.72, 2.72]}, "next_atom_beyond_those_A": 3.84, "Voronoi_volume_A3": 14.2}, "nearest_atom_to_that_site_now_A": 2.43, "Y_to_that_A": 2.43, "over_the_lowest_form_eV": {"r²SCAN": 0.0}}, {"form": "B", "Y": {"neighbours_A": {"Ir": [2.78, 2.78, 2.78, 2.78, 2.78, 2.79, 2.79, 2.79, 2.79, 2.79, 2.8, 2.8]}, "next_atom_beyond_those_A": 3.82, "Voronoi_volume_A3": 15.3, "from_the_nearest_Ir_site_A": 0.02, "Bader_charge_e": 1.63}, "emptiest_Ir_site_before_it_was_emptied": {"neighbours_A": {"Ir": [2.72, 2.72, 2.72, 2.72, 2.72, 2.72, 2.72, 2.72, 2.72, 2.72, 2.72, 2.72]}, "next_atom_beyond_those_A": 3.84, "Voronoi_volume_A3": 14.2}, "nearest_atom_to_that_site_now_A": 2.63, "Y_to_that_A": 4.69, "over_the_lowest_form_eV": {"r²SCAN": 0.52}}], "lowest_form_over_the_lowest_state_of_Y_here_eV": {"r²SCAN": 1.2, "PBEsol": 1.44, "RPBE": 1.13}, "main_hops": [{"hop": 1, "between_forms": ["A", "A"], "atoms_that_move_A": [["Y", 2.14]], "Y_at_the_top": {"neighbours_A": {"Ir": [2.57, 2.57, 2.57, 2.57]}, "next_atom_beyond_those_A": 3.03, "Voronoi_volume_A3": 18.9, "Bader_charge_e": 1.68}, "top_over_its_two_ends_eV": {"r²SCAN": [0.85, 0.85]}, "top_over_the_lowest_form_eV": {"r²SCAN": 0.85}}, {"hop": 2, "between_forms": ["A", "B"], "atoms_that_move_A": [["Ir", 2.6]], "Ir_at_the_top": {"neighbours_A": {"Ir": [2.47, 2.48, 2.5, 2.52]}, "next_atom_beyond_those_A": 2.83, "Voronoi_volume_A3": 17.8, "Bader_charge_e": 0.0}, "top_over_its_two_ends_eV": {"r²SCAN": [2.49, 1.97]}, "top_over_the_lowest_form_eV": {"r²SCAN": 2.49}}], "lowest_route_in_any_direction": {"hops_in_a_repeat": 7, "repeat_A": 2.72, "highest_hop": 2, "migration_barrier_eV": {"r²SCAN": 2.49, "PBEsol": 2.62, "RPBE": 2.33}}}, {"defect": "Y as an interstitial, or on a site beside an interstitial Ir atom", "not_calculated": "The learned potential put this defect's forms, and any routes that it found, over 1 eV above another's."}], "at_the_interface": [{"defect": "Y on a site", "searched": {"PET-MAD": {"starts": 42, "forms": 22}, "r²SCAN": {"forms": 3}}, "forms": [{"form": "A", "Y": {"height_A": 0.62, "neighbours_A": {"O": [2.23, 2.23, 2.34, 2.42, 2.56]}, "next_atom_beyond_those_A": 2.85, "Voronoi_volume_A3": 15.5, "from_the_nearest_Ir_site_A": 1.61, "Bader_charge_e": 2.11}, "host_atoms_well_off_their_sites": 4, "over_the_lowest_form_eV": {"r²SCAN": 0.0}}], "lowest_form_over_the_lowest_state_of_Y_here_eV": {"r²SCAN": 0.0, "PBEsol": 0.0, "RPBE": 0.15}}, {"defect": "Y in place of Ir, with one Ir vacancy", "searched": {"PET-MAD": {"starts": 292, "forms": 262, "paths": 275}, "r²SCAN": {"forms": 26, "paths": 19, "further_tops_looked_at": 9}}, "forms": [{"form": "A", "Y": {"height_A": 0.57, "neighbours_A": {"O": [2.22, 2.23, 2.35, 2.47, 2.5], "Si": [2.72]}, "next_atom_beyond_those_A": 2.93, "Voronoi_volume_A3": 15.5, "from_the_nearest_Ir_site_A": 1.57, "Bader_charge_e": 2.12}, "emptiest_Ir_site_before_it_was_emptied": {"height_A": -0.98, "neighbours_A": {"O": [2.3, 2.79], "Ir": [2.63, 2.64, 2.66, 2.68, 2.72, 2.72, 2.72, 2.74, 2.76]}, "next_atom_beyond_those_A": 3.38, "Voronoi_volume_A3": 14.3}, "nearest_atom_to_that_site_now_A": 2.48, "Y_to_that_A": 3.18, "host_atoms_well_off_their_sites": 4, "over_the_lowest_form_eV": {"r²SCAN": 0.0}}, {"form": "B", "Y": {"height_A": 0.47, "neighbours_A": {"O": [2.2, 2.29, 2.4, 2.41, 2.43]}, "next_atom_beyond_those_A": 2.84, "Voronoi_volume_A3": 15.1, "from_the_nearest_Ir_site_A": 1.47, "Bader_charge_e": 2.11}, "emptiest_Ir_site_before_it_was_emptied": {"height_A": -0.98, "neighbours_A": {"O": [2.3, 2.79], "Ir": [2.63, 2.64, 2.66, 2.68, 2.72, 2.72, 2.72, 2.74, 2.76]}, "next_atom_beyond_those_A": 3.38, "Voronoi_volume_A3": 14.3}, "nearest_atom_to_that_site_now_A": 2.57, "Y_to_that_A": 3.23, "host_atoms_well_off_their_sites": 2, "over_the_lowest_form_eV": {"r²SCAN": 0.43}}, {"form": "C", "Y": {"height_A": 1.21, "neighbours_A": {"O": [2.19, 2.23, 2.36, 2.37, 2.37]}, "next_atom_beyond_those_A": 2.7, "Voronoi_volume_A3": 14.8, "from_the_nearest_Ir_site_A": 2.56, "Bader_charge_e": 2.14}, "emptiest_Ir_site_before_it_was_emptied": {"height_A": -0.97, "neighbours_A": {"O": [2.09]}, "next_atom_beyond_those_A": 2.63, "Voronoi_volume_A3": 14.1}, "nearest_atom_to_that_site_now_A": 2.13, "Y_to_that_A": 2.56, "host_atoms_well_off_their_sites": 4, "over_the_lowest_form_eV": {"r²SCAN": 1.71}}], "lowest_form_over_the_lowest_state_of_Y_here_eV": {"RPBE": 0.0}, "main_hops": [{"hop": 1, "between_forms": ["one that isn't listed", "one that isn't listed"], "atoms_that_move_A": [["Ir", 2.69], ["O", 0.99], ["O", 0.86]], "Ir_at_the_top": {"height_A": -1.68, "neighbours_A": {"Ir": [2.4, 2.52, 2.61, 2.64, 2.86, 3.04], "Y": [3.0]}, "next_atom_beyond_those_A": 3.28, "Voronoi_volume_A3": 19.8, "Bader_charge_e": -0.12}, "top_over_the_lowest_form_eV": {"r²SCAN": 3.81}}, {"hop": 2, "between_forms": ["C", "B"], "atoms_that_move_A": [["Ir", 2.88], ["Y", 1.43], ["O", 1.11], ["O", 0.93]], "Y_at_the_top": {"height_A": 1.56, "neighbours_A": {"O": [2.19, 2.34, 2.34, 2.36, 2.55, 2.58, 2.61], "Ir": [2.69], "Si": [2.79]}, "next_atom_beyond_those_A": 2.85, "Voronoi_volume_A3": 13.2, "Bader_charge_e": 2.13}, "top_over_its_two_ends_eV": {"r²SCAN": [2.17, 3.45]}, "top_over_the_lowest_form_eV": {"r²SCAN": 3.88}}], "lowest_route_along_[-101]": {"highest_hop": 2, "migration_barrier_eV": {"r²SCAN": 3.88, "PBEsol": 4.07, "RPBE": 3.82}}, "lowest_route_along_[1-21]": {"highest_hop": 2, "migration_barrier_eV": {"r²SCAN": 3.88, "PBEsol": 4.07, "RPBE": 3.82}}}, {"defect": "Y as an interstitial, or on a site beside an interstitial Ir atom", "not_calculated": "The learned potential put this defect's forms, and any routes that it found, over 1 eV above another's."}], "result": {"in the perfect crystal": {"carried_in_r²SCAN_by": "Y in place of Ir, with one Ir vacancy", "activation_energy_eV": {"r²SCAN": 3.69, "PBEsol": 4.06, "RPBE": 3.46}}, "along [-101]": {"carried_in_r²SCAN_by": "Y in place of Ir, with one Ir vacancy", "activation_energy_eV": {"r²SCAN": 3.98, "PBEsol": 4.19, "RPBE": 3.82}}, "along [1-21]": {"carried_in_r²SCAN_by": "Y in place of Ir, with one Ir vacancy", "activation_energy_eV": {"r²SCAN": 3.98, "PBEsol": 4.19, "RPBE": 3.82}}, "segregation_energy_eV_negative_if_bound": {"r²SCAN": -6.14, "PBEsol": -5.76, "RPBE": -5.59}, "easiest_top_over_the_lowest_state_in_the_perfect_crystal_eV": {"r²SCAN": -2.16, "PBEsol": -1.57, "RPBE": -1.78}, "easiest_direction_less_the_perfect_crystal_eV": {"r²SCAN": 0.29, "PBEsol": 0.13, "RPBE": 0.35}, "agreement": "The methods agree on the sign. In r²SCAN, PBEsol and RPBE the activation energy is higher along the interface. They span 0.22 eV, or 63% of the largest.", "with_the_segregation_energy_counted": {"about": "That difference plus the segregation energy is the change in the activation energy of the flux of Y, while it's dilute and in equilibrium with the perfect crystal. A strongly bound one soon fills its sites, and then gains less.", "easiest_direction_less_the_perfect_crystal_eV": {"r²SCAN": -5.85, "PBEsol": -5.63, "RPBE": -5.24}, "agreement": "The methods agree on the sign. In r²SCAN, PBEsol and RPBE that flux has a lower activation energy along the interface. They span 0.61 eV, or 10% of the largest."}, "log10_rates": {"about": "The common logarithm of (kT/h) exp(−E/kT), per second, with that activation energy as E. The prefactor is assumed, and entropies and correlation are left out, so it may be off by a few powers of ten.", "at_100_C": {"easiest direction": {"r²SCAN": -40.9, "PBEsol": -43.7, "RPBE": -38.7, "spread": 5.0}, "perfect crystal": {"r²SCAN": -36.9, "PBEsol": -41.9, "RPBE": -33.8, "spread": 8.1}}, "at_400_C": {"easiest direction": {"r²SCAN": -16.7, "PBEsol": -18.2, "RPBE": -15.5, "spread": 2.7}, "perfect crystal": {"r²SCAN": -14.5, "PBEsol": -17.2, "RPBE": -12.8, "spread": 4.4}}}}, "structures": {"of": "Y in place of Ir, with one Ir vacancy, at the interface, relaxed in r²SCAN", "cell_A": [[9.5154, 2.3545, 0.0], [-6.7967, 7.0634, 0.0], [0.8996, 0.0481, 23.8872]], "interface_at_z_A": 11.94, "symbols": "Si Si Si Si O O O O O O O O Ir Ir Ir Ir Ir Ir Ir Ir Ir Ir Ir Ir Ir O O O O O O O O Si Si Si Si O O O O O O O O Si Si Si Si O O O O O O O O Si Si Si Si O O O O O O O O Si Si Si Si O O O O O O O O Ir Ir Ir Ir Ir Ir Ir Ir Ir Ir Ir Ir Ir Ir Ir Ir Ir Ir Ir Ir Ir Ir Ir Ir Ir Ir Ir Ir Ir Ir Ir Ir Ir Ir Ir Ir Ir Ir Ir Ir Ir Ir Ir Ir Ir Ir Ir Ir Ir Ir Ir Ir Ir Ir Ir Ir Ir Ir Ir Ir Ir Ir Ir Y", "lowest_form_A": [[6.92, 3.02, 21.11], [3.66, 5.94, 20.97], [1.98, 1.24, 21.06], [-1.11, 5.53, 21.12], [6.95, 1.86, 22.28], [3.87, 4.54, 21.79], [-5.1, 6.9, 21.82], [-1.07, 4.18, 21.99], [-1.36, 6.79, 22.16], [1.69, 2.42, 22.22], [2.85, 6.95, 21.95], [6.92, 4.42, 21.89], [-5.23, 6.78, 23.82], [-0.68, 2.0, 0.01], [-2.09, 4.31, 0.05], [-2.53, 6.75, 23.87], [1.99, 2.03, 0.01], [0.62, 4.4, 0.06], [-0.79, 6.67, 0.04], [4.71, 2.02, 0.02], [4.2, 4.46, 23.78], [2.86, 6.81, 23.87], [7.37, 2.01, 0.01], [6.94, 4.45, 23.86], [4.71, 6.74, 0.04], [-2.1, 7.65, 13.04], [2.31, 5.41, 12.87], [0.39, 0.02, 12.5], [6.69, 5.36, 13.13], [0.76, 7.54, 12.97], [3.55, 2.98, 13.04], [5.13, 7.31, 12.72], [0.24, 2.63, 13.01], [1.29, 6.28, 13.81], [4.52, 1.95, 13.87], [6.06, 6.65, 13.9], [0.21, 1.17, 13.7], [5.85, 2.87, 14.19], [2.25, 6.74, 15.04], [1.52, 0.97, 14.59], [-2.53, 5.26, 14.73], [0.11, 5.36, 14.42], [3.93, 1.66, 15.35], [4.8, 5.97, 14.76], [8.43, 3.19, 14.6], [7.0, 3.06, 15.34], [3.54, 6.15, 15.81], [2.44, 1.29, 15.85], [-1.09, 5.3, 15.5], [6.94, 1.83, 16.38], [3.24, 4.68, 16.4], [-4.29, 7.02, 16.73], [-1.05, 3.98, 16.42], [-1.07, 6.59, 16.43], [1.84, 2.5, 16.73], [3.86, 7.17, 16.97], [6.74, 4.4, 16.24], [-0.45, 7.75, 17.36], [2.49, 3.76, 17.5], [4.19, 8.58, 17.65], [7.49, 5.39, 17.29], [-1.64, 8.25, 18.33], [1.26, 4.57, 18.18], [2.84, 9.41, 17.95], [6.37, 6.22, 18.12], [0.78, 7.16, 18.24], [3.57, 3.26, 18.59], [-4.55, 5.96, 19.02], [-1.13, 2.24, 18.36], [1.26, 5.89, 19.12], [4.43, 2.16, 19.4], [-3.55, 4.76, 19.42], [9.17, 3.4, 19.08], [5.6, 2.9, 20.21], [2.8, 6.0, 19.6], [0.96, 1.6, 19.85], [-2.21, 5.46, 19.97], [0.32, 5.75, 20.4], [3.47, 1.38, 20.44], [5.2, 6.31, 20.58], [8.19, 2.72, 20.16], [-4.83, 5.97, 2.14], [0.61, 1.23, 2.19], [-0.75, 3.59, 2.2], [-2.12, 5.94, 2.21], [3.32, 1.26, 2.14], [1.99, 3.6, 2.18], [0.6, 5.97, 2.13], [-0.76, 8.3, 2.24], [4.67, 3.61, 2.12], [3.31, 5.96, 2.15], [1.97, 8.32, 2.12], [7.41, 3.6, 2.12], [6.02, 5.94, 2.17], [-3.5, 5.17, 4.38], [-4.86, 7.51, 4.37], [0.59, 2.8, 4.4], [-0.79, 5.15, 4.39], [-2.15, 7.52, 4.42], [3.3, 2.81, 4.38], [1.94, 5.16, 4.38], [0.6, 7.5, 4.38], [6.03, 2.8, 4.4], [4.65, 5.15, 4.39], [3.3, 7.51, 4.4], [8.74, 2.81, 4.37], [-2.14, 2.8, 4.37], [-2.16, 4.37, 6.61], [-3.51, 6.72, 6.62], [1.92, 2.01, 6.62], [0.56, 4.38, 6.61], [-0.79, 6.75, 6.58], [4.64, 2.03, 6.61], [3.28, 4.37, 6.62], [1.92, 6.73, 6.62], [7.36, 2.03, 6.61], [5.98, 4.39, 6.6], [4.64, 6.73, 6.63], [-6.23, 6.72, 6.6], [-0.8, 2.03, 6.63], [-0.82, 3.58, 8.84], [-2.17, 5.96, 8.82], [3.25, 1.22, 8.86], [1.9, 3.58, 8.87], [0.56, 5.96, 8.82], [-0.82, 8.27, 8.83], [4.61, 3.61, 8.84], [3.27, 5.95, 8.86], [1.92, 8.29, 8.84], [7.32, 3.62, 8.83], [5.94, 5.95, 8.85], [-4.92, 5.91, 8.83], [0.55, 1.23, 8.79], [0.48, 2.82, 11.05], [-0.88, 5.16, 10.95], [-2.16, 7.54, 11.03], [3.21, 2.78, 10.98], [1.82, 5.14, 10.93], [0.54, 7.52, 10.99], [6.02, 2.79, 10.91], [5.98, 7.57, 10.92], [8.67, 2.81, 10.93], [-2.27, 2.81, 11.05], [1.84, 0.44, 10.96], [4.46, 4.94, 12.51]], "top_of_the_easiest_route_A": [[6.92, 3.02, 21.11], [3.66, 5.94, 20.97], [1.98, 1.24, 21.06], [-1.11, 5.53, 21.12], [6.95, 1.86, 22.28], [3.87, 4.54, 21.79], [-5.1, 6.9, 21.82], [-1.07, 4.18, 21.99], [-1.36, 6.79, 22.16], [1.69, 2.42, 22.22], [2.85, 6.95, 21.95], [6.92, 4.42, 21.89], [-5.23, 6.78, 23.82], [-0.68, 2.0, 0.01], [-2.09, 4.31, 0.05], [-2.53, 6.75, 23.87], [1.99, 2.03, 0.01], [0.62, 4.4, 0.06], [-0.79, 6.67, 0.04], [4.71, 2.02, 0.02], [4.2, 4.46, 23.78], [2.86, 6.81, 23.87], [7.37, 2.01, 0.01], [6.94, 4.45, 23.86], [4.71, 6.74, 0.04], [-2.06, 7.66, 13.19], [2.02, 5.15, 12.92], [0.2, 0.23, 12.88], [6.69, 5.47, 12.95], [0.82, 7.52, 12.99], [3.16, 2.57, 13.02], [5.0, 7.55, 12.56], [-0.0, 2.85, 12.96], [1.13, 6.16, 13.81], [4.43, 2.04, 13.88], [5.77, 6.56, 13.63], [-0.16, 1.51, 13.81], [5.62, 3.02, 14.3], [2.04, 6.51, 15.11], [1.15, 1.51, 14.82], [-2.88, 5.33, 14.54], [-0.24, 5.44, 14.34], [3.66, 1.55, 15.27], [4.65, 6.0, 14.66], [8.12, 3.51, 14.77], [6.74, 3.1, 15.47], [3.44, 6.02, 15.73], [2.23, 1.42, 16.02], [-1.45, 5.31, 15.38], [6.76, 1.68, 16.25], [3.27, 4.54, 16.39], [-4.63, 6.92, 16.41], [-1.4, 3.89, 16.18], [-1.37, 6.49, 16.48], [1.92, 2.42, 17.18], [3.71, 7.05, 16.94], [6.44, 4.25, 16.56], [-0.66, 7.69, 17.31], [2.54, 3.85, 17.65], [4.05, 8.48, 17.56], [7.37, 5.35, 17.31], [-1.85, 8.35, 18.2], [1.26, 4.69, 18.14], [2.76, 9.37, 17.95], [6.36, 6.23, 18.19], [0.56, 7.18, 18.25], [3.6, 3.49, 18.8], [-4.52, 6.01, 18.84], [-1.04, 2.3, 18.26], [1.22, 5.98, 19.12], [4.39, 2.22, 19.42], [-3.56, 4.84, 19.42], [9.17, 3.43, 19.06], [5.64, 2.82, 20.2], [2.76, 6.11, 19.6], [0.96, 1.58, 19.84], [-2.24, 5.54, 19.98], [0.32, 5.74, 20.42], [3.46, 1.38, 20.43], [5.16, 6.4, 20.56], [8.18, 2.78, 20.14], [-4.81, 5.96, 2.14], [0.62, 1.22, 2.19], [-0.74, 3.57, 2.2], [-2.1, 5.92, 2.21], [3.34, 1.25, 2.14], [2.0, 3.59, 2.19], [0.62, 5.96, 2.13], [-0.74, 8.29, 2.23], [4.69, 3.59, 2.12], [3.33, 5.94, 2.15], [1.99, 8.31, 2.12], [7.42, 3.59, 2.12], [6.05, 5.92, 2.17], [-3.47, 5.14, 4.38], [-4.83, 7.48, 4.36], [0.63, 2.78, 4.41], [-0.74, 5.13, 4.38], [-2.11, 7.48, 4.4], [3.34, 2.78, 4.38], [1.98, 5.14, 4.38], [0.61, 7.48, 4.39], [6.06, 2.77, 4.42], [4.69, 5.12, 4.37], [3.32, 7.48, 4.38], [8.78, 2.78, 4.36], [-2.09, 2.77, 4.38], [-2.1, 4.34, 6.62], [-3.46, 6.69, 6.6], [1.98, 1.97, 6.64], [0.61, 4.34, 6.62], [-0.74, 6.7, 6.63], [4.7, 1.98, 6.61], [3.34, 4.32, 6.61], [1.97, 6.69, 6.62], [7.41, 2.0, 6.61], [6.04, 4.34, 6.59], [4.69, 6.67, 6.58], [-6.2, 6.69, 6.57], [-0.75, 1.98, 6.64], [-0.79, 3.54, 8.85], [-2.15, 5.89, 8.85], [3.3, 1.12, 8.9], [1.95, 3.51, 8.88], [0.64, 5.92, 8.84], [-0.72, 8.24, 8.85], [4.65, 3.48, 8.81], [3.31, 5.91, 8.85], [1.99, 8.26, 8.85], [7.43, 3.56, 8.86], [6.01, 5.92, 8.8], [-4.89, 5.84, 8.67], [0.62, 1.17, 8.84], [0.53, 2.8, 11.01], [-0.77, 5.12, 10.94], [-1.94, 7.48, 11.08], [3.32, 2.74, 11.02], [1.99, 5.12, 10.98], [0.67, 7.51, 11.03], [6.08, 2.75, 10.95], [4.67, 5.01, 10.88], [8.86, 2.76, 10.97], [-2.24, 2.87, 10.99], [2.58, -0.58, 10.9], [-4.33, 7.16, 13.5]]}, "notes_on_the_results": {"doubts": ["For Y in place of Ir, with one Ir vacancy, at the interface: in this narrow cell it can travel through its periodic image, by a closed row of displaced atoms or by leaving a part of itself behind, which is no lone defect's route. Such forms, and the hops whose proposed paths do so, were set aside. ", "For Y in place of Ir, with one Ir vacancy, at the interface: in its lowest form the two sides have sheared by 0.4 Å, which one defect couldn't do to a wide interface, so its energy depends on the cell's coverage."]}, "run_times": ["search for forms and paths on the learned potential PET-MAD, 20 runs (107 to 146 atoms): 2 to 2,715 s each on 8 vCPUs (AMD EPYC, Intel Xeon).", "search for forms and paths on the learned potential PET-MAD, 3 runs (145 to 147 atoms): 3,227 to 9,635 s each on 16 vCPUs (AMD EPYC, Intel Xeon).", "force constants on the learned potential PET-MAD, from which DFT's optimiser starts, 14 runs (145 to 146 atoms): 49 to 296 s each on 8 vCPUs (AMD EPYC, Intel Xeon).", "r²SCAN relaxations of forms, paths and saddles in the DFT code, 18 runs (145 to 146 atoms): 19 to 486 s each on one H100.", "r²SCAN single point, with a search for lower electronic states, in the DFT code, 11 runs (107 to 146 atoms): 41 to 69 s each on one H100.", "PBEsol stresses of the perfect crystal, for its lattice, in the DFT code (1 atoms): 5 s on 16 vCPUs (AMD EPYC).", "PBEsol single point, with a search for lower electronic states, in the DFT code, 6 runs (107 to 146 atoms): 23 to 36 s each on one H100.", "RPBE stresses of the perfect crystal, for its lattice, in the DFT code (1 atoms): 5 s on 16 vCPUs (AMD EPYC).", "RPBE single point, with a search for lower electronic states, in the DFT code, 6 runs (107 to 146 atoms): 25 to 38 s each on one H100.", "r²SCAN single point, with a search for lower electronic states, in the DFT code, 2 runs (108 to 146 atoms): 48 to 49 s each on one H200.", "PBEsol single point, with a search for lower electronic states, in the DFT code, 2 runs (108 to 146 atoms): 22 s each on one H200.", "RPBE single point, with a search for lower electronic states, in the DFT code, 2 runs (108 to 146 atoms): 22 to 29 s each on one H200.", "r²SCAN relaxations of forms, paths and saddles in the DFT code, 5 runs (107 to 108 atoms): 357 to 1,342 s each on 8 vCPUs (AMD EPYC 9755)."]}